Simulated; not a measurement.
{"material": "amorphous P₀.₈Hf₀.₂O₁.₇₅N₀.₄₄ on GaN", "family": "amorphous insulators on GaN and silicon carbide", "design": {"channel": "GaN", "host": "P", "guest": "Hf", "share": 0.2, "nitrogen": 0.2}, "what": "one periodic stack of amorphous P₀.₈Hf₀.₂O₁.₇₅N₀.₄₄ and GaN(0001), with two interfaces", "formula": "Ga120Hf7H18N137O70P29", "method": "Quenched from the melt with the learned potential PET-MAD, and partly relaxed in r²SCAN with the channel's inner planes held. The barriers use this stack's line-up, HSE06 edges for the channel, and dielectric-dependent PBE0 edges for the vibrating glass. The channel is two mirrored halves, whose backs are capped with hydrogen and face each other across a gap.", "check_against_measurements": {"summary": "Barriers for holes were compared with 18 photoemission values from three groups, mostly of simple oxides on GaN. A change of insulator within one group's values was 0.63 eV off, against 1.03 eV for predicting no change, but among the metal oxides alone it was hardly better than predicting no change. Barriers for electrons failed the same check (1.6 eV off, no better than no change), and oxynitrides, the interface's own dipole and the other properties are unchecked.", "properties": {"barrier for holes": {"bar": "missed, with an error in a change of 0.63 eV, where 0.5 was allowed and predicting no change gives 1.03", "least_change_taken_as_resolved": "0.65 eV"}}, "failed": {"barrier for electrons": "an error in a change of 1.63 eV, against a bar of 0.50 and 1.60 for predicting no change"}}, "known_limit": "Against 12 measured cases on GaN and SiC, ten of this method's conduction edges were within about 0.8 eV, as often high as low. MgO's was about 3 eV too low, and that of an oxide of Al and Ti 1.5 eV too high. So a change in the barrier for electrons between insulators was no better than predicting none.", "caveats": ["By our own rule, a cell is partly crystallised if its cations' strongest Bragg peak is over half a perfect crystal's. Glassy ones have 0.15 to 0.4 of it, and some lie between.", "The hybrid's gaps of these glasses can miss those of real films by about 2 eV either way. Silica's is 9.9 eV against a measured 8.9 (Afanas'ev and Stesmans, 2000), and MgO's barriers on GaN are 2.3 eV for holes and 0.1 for electrons, against a measured 1.2 and 2.8 (Supardan and colleagues, 2019)."], "quench_ps": 13.8, "partly_crystallised": false, "strongest_bragg_peak_of_the_cations": 0.21, "barriers_ev": {"electrons": null, "holes": null}, "r2scan_gap_at_one_k_point_ev": 0.113, "largest_force_left_ev_angstrom": 0.112, "structure_from_learned_potential": {"lattice_angstrom": [[9.567, 5.524, 0.0], [-9.567, 5.524, 0.0], [0.0, 0.0, 47.805]], "sites_fractional": [["Ga", 0.0019, 0.5014, 0.5849], ["Ga", 0.1656, 0.8322, 0.5856], ["Ga", 0.0021, 0.0013, 0.5851], ["Ga", 0.1685, 0.3346, 0.5857], ["Ga", 0.3356, 0.6698, 0.585], ["Ga", 0.3437, 0.1697, 0.5863], ["Ga", 0.4894, 0.495, 0.5861], ["Ga", 0.6666, 0.8326, 0.585], ["Ga", 0.5017, 0.9926, 0.5877], ["Ga", 0.6709, 0.3352, 0.5832], ["Ga", 0.8338, 0.6644, 0.5858], ["Ga", 0.8286, 0.1659, 0.5879], ["N", 0.1692, 0.6686, 0.5724], ["N", 0.3363, 0.9994, 0.5751], ["N", 0.1745, 0.1678, 0.5739], ["N", 0.3293, 0.5016, 0.5719], ["N", 0.5018, 0.833, 0.5712], ["N", 0.5032, 0.3363, 0.5726], ["N", 0.6632, 0.6605, 0.5747], ["N", 0.8343, 0.0013, 0.5733], ["N", 0.6636, 0.1621, 0.5735], ["N", 0.8356, 0.5008, 0.5717], ["N", 0.9992, 0.8346, 0.5728], ["N", 0.9969, 0.3316, 0.5734], ["Ga", 0.1673, 0.6668, 0.532], ["Ga", 0.3342, 0.9998, 0.5329], ["Ga", 0.1681, 0.1671, 0.5325], ["Ga", 0.3326, 0.5005, 0.5317], ["Ga", 0.5, 0.8335, 0.5316], ["Ga", 0.5002, 0.334, 0.5319], ["Ga", 0.6661, 0.6655, 0.5327], ["Ga", 0.8333, 0.0006, 0.5325], ["Ga", 0.6665, 0.1648, 0.5325], ["Ga", 0.8342, 0.5005, 0.5315], ["Ga", 0.9999, 0.8336, 0.5321], ["Ga", 0.9991, 0.3329, 0.5326], ["N", 0.0, 0.5, 0.5192], ["N", 0.1667, 0.8333, 0.5192], ["N", 0.0, 0.0, 0.5192], ["N", 0.1667, 0.3333, 0.5192], ["N", 0.3333, 0.6667, 0.5192], ["N", 0.3333, 0.1667, 0.5192], ["N", 0.5, 0.5, 0.5192], ["N", 0.6667, 0.8333, 0.5192], ["N", 0.5, 0.0, 0.5192], ["N", 0.6667, 0.3333, 0.5192], ["N", 0.8333, 0.6667, 0.5192], ["N", 0.8333, 0.1667, 0.5192], ["Ga", 0.0, 0.5, 0.4783], ["Ga", 0.1667, 0.8333, 0.4783], ["Ga", 0.0, 0.0, 0.4783], ["Ga", 0.1667, 0.3333, 0.4783], ["Ga", 0.3333, 0.6667, 0.4783], ["Ga", 0.3333, 0.1667, 0.4783], ["Ga", 0.5, 0.5, 0.4783], ["Ga", 0.6667, 0.8333, 0.4783], ["Ga", 0.5, 0.0, 0.4783], ["Ga", 0.6667, 0.3333, 0.4783], ["Ga", 0.8333, 0.6667, 0.4783], ["Ga", 0.8333, 0.1667, 0.4783], ["N", 0.1667, 0.6667, 0.4649], ["N", 0.3333, 1.0, 0.4649], ["N", 0.1667, 0.1667, 0.4649], ["N", 0.3333, 0.5, 0.4649], ["N", 0.5, 0.8333, 0.4649], ["N", 0.5, 0.3333, 0.4649], ["N", 0.6667, 0.6667, 0.4649], ["N", 0.8333, 1.0, 0.4649], ["N", 0.6667, 0.1667, 0.4649], ["N", 0.8333, 0.5, 0.4649], ["N", 0.0, 0.8333, 0.4649], ["N", 1.0, 0.3333, 0.4649], ["Ga", 0.1667, 0.6667, 0.4239], ["Ga", 0.3333, 1.0, 0.4239], ["Ga", 0.1667, 0.1667, 0.4239], ["Ga", 0.3333, 0.5, 0.4239], ["Ga", 0.5, 0.8333, 0.4239], ["Ga", 0.5, 0.3333, 0.4239], ["Ga", 0.6667, 0.6667, 0.4239], ["Ga", 0.8333, 1.0, 0.4239], ["Ga", 0.6667, 0.1667, 0.4239], ["Ga", 0.8333, 0.5, 0.4239], ["Ga", 0.0, 0.8333, 0.4239], ["Ga", 1.0, 0.3333, 0.4239], ["N", 0.0, 0.5, 0.4105], ["N", 0.1667, 0.8333, 0.4105], ["N", 0.0, 0.0, 0.4105], ["N", 0.1667, 0.3333, 0.4105], ["N", 0.3333, 0.6667, 0.4105], ["N", 0.3333, 0.1667, 0.4105], ["N", 0.5, 0.5, 0.4105], ["N", 0.6667, 0.8333, 0.4105], ["N", 0.5, 0.0, 0.4105], ["N", 0.6667, 0.3333, 0.4105], ["N", 0.8333, 0.6667, 0.4105], ["N", 0.8333, 0.1667, 0.4105], ["Ga", 0.0, 0.5, 0.3696], ["Ga", 0.1667, 0.8333, 0.3696], ["Ga", 0.0, 0.0, 0.3696], ["Ga", 0.1667, 0.3333, 0.3696], ["Ga", 0.3333, 0.6667, 0.3696], ["Ga", 0.3333, 0.1667, 0.3696], ["Ga", 0.5, 0.5, 0.3696], ["Ga", 0.6667, 0.8333, 0.3696], ["Ga", 0.5, 0.0, 0.3696], ["Ga", 0.6667, 0.3333, 0.3696], ["Ga", 0.8333, 0.6667, 0.3696], ["Ga", 0.8333, 0.1667, 0.3696], ["N", 0.1667, 0.6667, 0.3562], ["N", 0.3333, 1.0, 0.3562], ["N", 0.1667, 0.1667, 0.3562], ["N", 0.3333, 0.5, 0.3562], ["N", 0.5, 0.8333, 0.3562], ["N", 0.5, 0.3333, 0.3562], ["N", 0.6667, 0.6667, 0.3562], ["N", 0.8333, 1.0, 0.3562], ["N", 0.6667, 0.1667, 0.3562], ["N", 0.8333, 0.5, 0.3562], ["N", 0.0, 0.8333, 0.3562], ["N", 1.0, 0.3333, 0.3562], ["H", 0.3333, 1.0, 0.3349], ["H", 0.1667, 0.1667, 0.3349], ["H", 0.3333, 0.5, 0.3349], ["H", 0.5, 0.8333, 0.3349], ["H", 0.6667, 0.6667, 0.3349], ["H", 0.6667, 0.1667, 0.3349], ["H", 0.8333, 0.5, 0.3349], ["H", 0.0, 0.8333, 0.3349], ["H", 1.0, 0.3333, 0.3349], ["Ga", 0.0033, 0.499, 0.001], ["Ga", 0.1651, 0.8362, 0.0016], ["Ga", 0.0004, 0.0031, 0.0022], ["Ga", 0.1662, 0.335, 0.0007], ["Ga", 0.3329, 0.6688, 0.0028], ["Ga", 0.3361, 0.1673, 0.9998], ["Ga", 0.4988, 0.5051, 0.9984], ["Ga", 0.6647, 0.834, 0.9996], ["Ga", 0.4975, 0.9993, 0.0007], ["Ga", 0.6667, 0.3426, 0.9989], ["Ga", 0.8365, 0.6716, 0.9994], ["Ga", 0.837, 0.173, 0.9995], ["N", 0.1658, 0.6699, 0.0136], ["N", 0.3327, 0.0012, 0.0141], ["N", 0.1705, 0.1692, 0.0129], ["N", 0.3321, 0.4998, 0.014], ["N", 0.502, 0.8379, 0.0146], ["N", 0.4985, 0.3382, 0.0126], ["N", 0.6685, 0.6681, 0.0126], ["N", 0.8307, 0.0023, 0.0124], ["N", 0.6663, 0.172, 0.0111], ["N", 0.8367, 0.5043, 0.0123], ["N", 0.9988, 0.8353, 0.0151], ["N", 0.0004, 0.3331, 0.0154], ["Ga", 0.1663, 0.667, 0.0547], ["Ga", 0.3332, 0.0003, 0.0547], ["Ga", 0.1679, 0.1674, 0.0543], ["Ga", 0.3334, 0.4993, 0.0545], ["Ga", 0.5009, 0.8344, 0.0549], ["Ga", 0.4998, 0.3344, 0.0538], ["Ga", 0.667, 0.6666, 0.0538], ["Ga", 0.8324, 0.0002, 0.054], ["Ga", 0.6671, 0.1679, 0.0535], ["Ga", 0.8339, 0.5008, 0.0539], ["Ga", 0.9995, 0.833, 0.0551], ["Ga", 0.0002, 0.3331, 0.0551], ["N", 0.0, 0.5, 0.0677], ["N", 0.1667, 0.8333, 0.0677], ["N", 0.0, 0.0, 0.0677], ["N", 0.1667, 0.3333, 0.0677], ["N", 0.3333, 0.6667, 0.0677], ["N", 0.3333, 0.1667, 0.0677], ["N", 0.5, 0.5, 0.0677], ["N", 0.6667, 0.8333, 0.0677], ["N", 0.5, 0.0, 0.0677], ["N", 0.6667, 0.3333, 0.0677], ["N", 0.8333, 0.6667, 0.0677], ["N", 0.8333, 0.1667, 0.0677], ["Ga", 0.0, 0.5, 0.1087], ["Ga", 0.1667, 0.8333, 0.1087], ["Ga", 0.0, 0.0, 0.1087], ["Ga", 0.1667, 0.3333, 0.1087], ["Ga", 0.3333, 0.6667, 0.1087], ["Ga", 0.3333, 0.1667, 0.1087], ["Ga", 0.5, 0.5, 0.1087], ["Ga", 0.6667, 0.8333, 0.1087], ["Ga", 0.5, 0.0, 0.1087], ["Ga", 0.6667, 0.3333, 0.1087], ["Ga", 0.8333, 0.6667, 0.1087], ["Ga", 0.8333, 0.1667, 0.1087], ["N", 0.1667, 0.6667, 0.122], ["N", 0.3333, 1.0, 0.122], ["N", 0.1667, 0.1667, 0.122], ["N", 0.3333, 0.5, 0.122], ["N", 0.5, 0.8333, 0.122], ["N", 0.5, 0.3333, 0.122], ["N", 0.6667, 0.6667, 0.122], ["N", 0.8333, 1.0, 0.122], ["N", 0.6667, 0.1667, 0.122], ["N", 0.8333, 0.5, 0.122], ["N", 0.0, 0.8333, 0.122], ["N", 1.0, 0.3333, 0.122], ["Ga", 0.1667, 0.6667, 0.163], ["Ga", 0.3333, 1.0, 0.163], ["Ga", 0.1667, 0.1667, 0.163], ["Ga", 0.3333, 0.5, 0.163], ["Ga", 0.5, 0.8333, 0.163], ["Ga", 0.5, 0.3333, 0.163], ["Ga", 0.6667, 0.6667, 0.163], ["Ga", 0.8333, 1.0, 0.163], ["Ga", 0.6667, 0.1667, 0.163], ["Ga", 0.8333, 0.5, 0.163], ["Ga", 0.0, 0.8333, 0.163], ["Ga", 1.0, 0.3333, 0.163], ["N", 0.0, 0.5, 0.1764], ["N", 0.1667, 0.8333, 0.1764], ["N", 0.0, 0.0, 0.1764], ["N", 0.1667, 0.3333, 0.1764], ["N", 0.3333, 0.6667, 0.1764], ["N", 0.3333, 0.1667, 0.1764], ["N", 0.5, 0.5, 0.1764], ["N", 0.6667, 0.8333, 0.1764], ["N", 0.5, 0.0, 0.1764], ["N", 0.6667, 0.3333, 0.1764], ["N", 0.8333, 0.6667, 0.1764], ["N", 0.8333, 0.1667, 0.1764], ["Ga", 0.0, 0.5, 0.2173], ["Ga", 0.1667, 0.8333, 0.2173], ["Ga", 0.0, 0.0, 0.2173], ["Ga", 0.1667, 0.3333, 0.2173], ["Ga", 0.3333, 0.6667, 0.2173], ["Ga", 0.3333, 0.1667, 0.2173], ["Ga", 0.5, 0.5, 0.2173], ["Ga", 0.6667, 0.8333, 0.2173], ["Ga", 0.5, 0.0, 0.2173], ["Ga", 0.6667, 0.3333, 0.2173], ["Ga", 0.8333, 0.6667, 0.2173], ["Ga", 0.8333, 0.1667, 0.2173], ["N", 0.1667, 0.6667, 0.2307], ["N", 0.3333, 1.0, 0.2307], ["N", 0.1667, 0.1667, 0.2307], ["N", 0.3333, 0.5, 0.2307], ["N", 0.5, 0.8333, 0.2307], ["N", 0.5, 0.3333, 0.2307], ["N", 0.6667, 0.6667, 0.2307], ["N", 0.8333, 1.0, 0.2307], ["N", 0.6667, 0.1667, 0.2307], ["N", 0.8333, 0.5, 0.2307], ["N", 0.0, 0.8333, 0.2307], ["N", 1.0, 0.3333, 0.2307], ["H", 0.3333, 1.0, 0.252], ["H", 0.1667, 0.1667, 0.252], ["H", 0.3333, 0.5, 0.252], ["H", 0.5, 0.8333, 0.252], ["H", 0.6667, 0.6667, 0.252], ["H", 0.6667, 0.1667, 0.252], ["H", 0.8333, 0.5, 0.252], ["H", 0.0, 0.8333, 0.252], ["H", 1.0, 0.3333, 0.252], ["P", 0.4856, 0.6795, 0.9518], ["Hf", 0.8124, 0.7191, 0.8367], ["O", 0.7469, 0.4783, 0.699], ["O", 0.4395, 0.6946, 0.7173], ["O", 0.595, 0.706, 0.8316], ["N", 0.9868, 0.9855, 0.739], ["N", 0.6993, 0.6027, 0.7417], ["O", 0.1182, 0.5348, 0.8603], ["O", 0.4632, 0.9884, 0.9621], ["N", 0.1652, 0.9125, 0.8763], ["P", 0.1664, 0.8807, 0.8394], ["P", 0.4372, 0.089, 0.9448], ["O", 0.2728, 0.0248, 0.8272], ["O", 0.0313, 0.4741, 0.964], ["O", 0.871, 0.3353, 0.6674], ["O", 0.011, 0.6742, 0.6655], ["O", 0.9324, 0.4111, 0.7937], ["O", 0.6246, 0.809, 0.9614], ["O", 0.1982, 0.1924, 0.7144], ["P", 0.3076, 0.0545, 0.89], ["O", 0.9801, 0.1723, 0.6668], ["Hf", 0.1508, 0.8472, 0.688], ["O", 0.0171, 0.3459, 0.9195], ["O", 0.3298, 0.6171, 0.8283], ["O", 0.5827, 0.2092, 0.667], ["O", 0.546, 0.031, 0.8238], ["P", 0.004, 0.6668, 0.634], ["O", 0.3926, 0.0721, 0.7647], ["O", 0.8031, 0.4123, 0.8744], ["P", 0.5029, 0.0409, 0.7512], ["P", 0.6772, 0.3729, 0.9325], ["O", 0.0814, 0.9949, 0.6785], ["O", 0.869, 0.6618, 0.6235], ["N", 0.0158, 0.823, 0.8284], ["O", 0.8733, 0.2098, 0.9616], ["O", 0.0052, 0.9826, 0.9638], ["Hf", 0.37, 0.6918, 0.7592], ["N", 0.1851, 0.6338, 0.9145], ["O", 0.3715, 0.6889, 0.6231], ["P", 0.0098, 0.8546, 0.9532], ["N", 0.283, 0.7753, 0.6892], ["O", 0.7666, 0.4775, 0.7755], ["O", 0.5081, 0.9513, 0.6257], ["O", 0.1116, 0.2964, 0.6228], ["P", 0.9904, 0.8489, 0.7362], ["O", 0.8518, 0.551, 0.8234], ["N", 0.4675, 0.6885, 0.9185], ["P", 0.332, 0.6764, 0.9061], ["N", 0.2344, 0.7826, 0.8364], ["O", 0.5692, 0.1374, 0.7267], ["N", 0.5505, 0.4191, 0.6529], ["P", 0.5067, 0.8146, 0.6355], ["N", 0.9088, 0.7526, 0.7076], ["O", 0.0114, 0.5403, 0.6227], ["O", 0.6185, 0.0704, 0.773], ["O", 0.6859, 0.2917, 0.812], ["P", 0.8412, 0.1884, 0.6614], ["P", 0.8103, 0.4281, 0.8048], ["Hf", 0.012, 0.3905, 0.7567], ["O", 0.1369, 0.3194, 0.9622], ["O", 0.5828, 0.1986, 0.9324], ["Hf", 0.7239, 0.2686, 0.7015], ["O", 0.4316, 0.8916, 0.7425], ["O", 0.3705, 0.1593, 0.961], ["O", 0.4258, 0.0678, 0.8715], ["P", 0.0139, 0.3363, 0.9513], ["O", 0.6867, 0.326, 0.6216], ["N", 0.6198, 0.4237, 0.9084], ["P", 0.0893, 0.7152, 0.7539], ["O", 0.8976, 0.8377, 0.8754], ["O", 0.9724, 0.6717, 0.8942], ["O", 0.0564, 0.232, 0.7511], ["O", 0.4885, 0.5461, 0.9607], ["O", 0.4148, 0.2057, 0.6267], ["N", 0.8445, 0.1469, 0.628], ["P", 0.41, 0.7574, 0.6917], ["P", 0.2488, 0.664, 0.8495], ["O", 0.5595, 0.3331, 0.8573], ["P", 0.7821, 0.6247, 0.7705], ["Hf", 0.4822, 0.1674, 0.8328], ["P", 0.2192, 0.1282, 0.6855], ["O", 0.7296, 0.0949, 0.6819], ["O", 0.0255, 0.8858, 0.9209], ["P", 0.9984, 0.1584, 0.6343], ["O", 0.4249, 0.255, 0.7988], ["N", 0.1395, 0.8499, 0.732], ["P", 0.784, 0.6055, 0.7157], ["O", 0.2204, 0.1498, 0.7655], ["O", 0.1397, 0.8498, 0.9629], ["O", 0.8685, 0.3073, 0.728], ["N", 0.5181, 0.7918, 0.6679], ["O", 0.3587, 0.6801, 0.9652], ["N", 0.9541, 0.7415, 0.7639], ["O", 0.3428, 0.001, 0.9197], ["P", 0.4814, 0.6871, 0.812], ["O", 0.762, 0.0195, 0.8065], ["O", 0.6374, 0.8171, 0.6228], ["P", 0.3889, 0.218, 0.7686], ["P", 0.1122, 0.1392, 0.7429], ["O", 0.0076, 0.0328, 0.6243], ["P", 0.0076, 0.8216, 0.8907], ["P", 0.3904, 0.334, 0.6437], ["O", 0.3141, 0.0651, 0.6896], ["P", 0.6752, 0.4351, 0.8773], ["O", 0.21, 0.512, 0.7509], ["O", 0.4356, 0.587, 0.7865], ["O", 0.3697, 0.4088, 0.6186], ["O", 0.4636, 0.3157, 0.746], ["O", 0.2851, 0.172, 0.8947], ["O", 0.8768, 0.7171, 0.9605], ["Hf", 0.9878, 0.4938, 0.898], ["O", 0.7398, 0.6823, 0.794], ["O", 0.204, 0.7331, 0.7731], ["N", 0.2653, 0.2534, 0.6639], ["O", 0.3678, 0.7188, 0.8741], ["P", 0.5773, 0.2961, 0.6438], ["O", 0.134, 0.8062, 0.6237], ["O", 0.7115, 0.5783, 0.8656], ["N", 0.5029, 0.8235, 0.7946], ["P", 0.6174, 0.9853, 0.8023], ["O", 0.0119, 0.5726, 0.7398], ["O", 0.8281, 0.4104, 0.9287], ["O", 0.6552, 0.4054, 0.9628]]}, "structure_after_r2scan": {"lattice_angstrom": [[9.567, 5.524, 0.0], [-9.567, 5.524, 0.0], [0.0, 0.0, 47.805]], "sites_fractional": [["Ga", 0.0025, 0.5022, 0.5861], ["Ga", 0.1666, 0.8325, 0.5859], ["Ga", 0.0027, 0.0012, 0.5858], ["Ga", 0.1684, 0.3339, 0.5863], ["Ga", 0.3358, 0.6692, 0.5855], ["Ga", 0.3436, 0.1691, 0.5872], ["Ga", 0.4895, 0.4939, 0.5872], ["Ga", 0.6669, 0.832, 0.5854], ["Ga", 0.5022, 0.992, 0.5881], ["Ga", 0.6707, 0.3343, 0.5841], ["Ga", 0.8348, 0.6649, 0.5866], ["Ga", 0.8288, 0.1655, 0.5885], ["N", 0.1696, 0.6683, 0.5726], ["N", 0.3373, 0.9997, 0.5752], ["N", 0.175, 0.1677, 0.5741], ["N", 0.3298, 0.5005, 0.5725], ["N", 0.502, 0.8325, 0.5714], ["N", 0.5032, 0.3356, 0.5731], ["N", 0.6638, 0.66, 0.575], ["N", 0.8348, 0.001, 0.5736], ["N", 0.6642, 0.1618, 0.5738], ["N", 0.8356, 0.5004, 0.5724], ["N", 0.9999, 0.8349, 0.573], ["N", 0.9972, 0.3323, 0.5738], ["Ga", 0.1672, 0.6666, 0.5322], ["Ga", 0.3344, 0.0, 0.5331], ["Ga", 0.1682, 0.1671, 0.5328], ["Ga", 0.3327, 0.5004, 0.5321], ["Ga", 0.5, 0.8335, 0.5317], ["Ga", 0.5002, 0.3339, 0.5323], ["Ga", 0.6661, 0.6653, 0.5331], ["Ga", 0.8334, 0.0006, 0.5327], ["Ga", 0.6665, 0.1648, 0.5327], ["Ga", 0.8342, 0.5005, 0.532], ["Ga", 0.9998, 0.8337, 0.5323], ["Ga", 0.999, 0.3331, 0.5329], ["N", 0.0, 0.5, 0.5192], ["N", 0.1667, 0.8333, 0.5192], ["N", 0.0, 0.0, 0.5192], ["N", 0.1667, 0.3333, 0.5192], ["N", 0.3333, 0.6667, 0.5192], ["N", 0.3333, 0.1667, 0.5192], ["N", 0.5, 0.5, 0.5192], ["N", 0.6667, 0.8333, 0.5192], ["N", 0.5, 0.0, 0.5192], ["N", 0.6667, 0.3333, 0.5192], ["N", 0.8333, 0.6667, 0.5192], ["N", 0.8333, 0.1667, 0.5192], ["Ga", 0.0, 0.5, 0.4783], ["Ga", 0.1667, 0.8333, 0.4783], ["Ga", 0.0, 0.0, 0.4783], ["Ga", 0.1667, 0.3333, 0.4783], ["Ga", 0.3333, 0.6667, 0.4783], ["Ga", 0.3333, 0.1667, 0.4783], ["Ga", 0.5, 0.5, 0.4783], ["Ga", 0.6667, 0.8333, 0.4783], ["Ga", 0.5, 0.0, 0.4783], ["Ga", 0.6667, 0.3333, 0.4783], ["Ga", 0.8333, 0.6667, 0.4783], ["Ga", 0.8333, 0.1667, 0.4783], ["N", 0.1667, 0.6667, 0.4649], ["N", 0.3333, 1.0, 0.4649], ["N", 0.1667, 0.1667, 0.4649], ["N", 0.3333, 0.5, 0.4649], ["N", 0.5, 0.8333, 0.4649], ["N", 0.5, 0.3333, 0.4649], ["N", 0.6667, 0.6667, 0.4649], ["N", 0.8333, 1.0, 0.4649], ["N", 0.6667, 0.1667, 0.4649], ["N", 0.8333, 0.5, 0.4649], ["N", 0.0, 0.8333, 0.4649], ["N", 1.0, 0.3333, 0.4649], ["Ga", 0.1667, 0.6667, 0.4239], ["Ga", 0.3333, 1.0, 0.4239], ["Ga", 0.1667, 0.1667, 0.4239], ["Ga", 0.3333, 0.5, 0.4239], ["Ga", 0.5, 0.8333, 0.4239], ["Ga", 0.5, 0.3333, 0.4239], ["Ga", 0.6667, 0.6667, 0.4239], ["Ga", 0.8333, 1.0, 0.4239], ["Ga", 0.6667, 0.1667, 0.4239], ["Ga", 0.8333, 0.5, 0.4239], ["Ga", 0.0, 0.8333, 0.4239], ["Ga", 1.0, 0.3333, 0.4239], ["N", 0.0, 0.5, 0.4105], ["N", 0.1667, 0.8333, 0.4105], ["N", 0.0, 0.0, 0.4105], ["N", 0.1667, 0.3333, 0.4105], ["N", 0.3333, 0.6667, 0.4105], ["N", 0.3333, 0.1667, 0.4105], ["N", 0.5, 0.5, 0.4105], ["N", 0.6667, 0.8333, 0.4105], ["N", 0.5, 0.0, 0.4105], ["N", 0.6667, 0.3333, 0.4105], ["N", 0.8333, 0.6667, 0.4105], ["N", 0.8333, 0.1667, 0.4105], ["Ga", 0.0, 0.5, 0.3696], ["Ga", 0.1667, 0.8333, 0.3696], ["Ga", 0.0, 0.0, 0.3696], ["Ga", 0.1667, 0.3333, 0.3696], ["Ga", 0.3333, 0.6667, 0.3696], ["Ga", 0.3333, 0.1667, 0.3696], ["Ga", 0.5, 0.5, 0.3696], ["Ga", 0.6667, 0.8333, 0.3696], ["Ga", 0.5, 0.0, 0.3696], ["Ga", 0.6667, 0.3333, 0.3696], ["Ga", 0.8333, 0.6667, 0.3696], ["Ga", 0.8333, 0.1667, 0.3696], ["N", 0.1667, 0.6667, 0.3562], ["N", 0.3333, 1.0, 0.3562], ["N", 0.1667, 0.1667, 0.3562], ["N", 0.3333, 0.5, 0.3562], ["N", 0.5, 0.8333, 0.3562], ["N", 0.5, 0.3333, 0.3562], ["N", 0.6667, 0.6667, 0.3562], ["N", 0.8333, 1.0, 0.3562], ["N", 0.6667, 0.1667, 0.3562], ["N", 0.8333, 0.5, 0.3562], ["N", 0.0, 0.8333, 0.3562], ["N", 1.0, 0.3333, 0.3562], ["H", 0.3333, 1.0, 0.3349], ["H", 0.1667, 0.1667, 0.3349], ["H", 0.3333, 0.5, 0.3349], ["H", 0.5, 0.8333, 0.3349], ["H", 0.6667, 0.6667, 0.3349], ["H", 0.6667, 0.1667, 0.3349], ["H", 0.8333, 0.5, 0.3349], ["H", 0.0, 0.8333, 0.3349], ["H", 1.0, 0.3333, 0.3349], ["Ga", 0.0026, 0.497, 0.0008], ["Ga", 0.1641, 0.8346, 0.0015], ["Ga", 0.9997, 0.0015, 0.0022], ["Ga", 0.1656, 0.3335, 0.0006], ["Ga", 0.3323, 0.6672, 0.0027], ["Ga", 0.336, 0.1654, 0.9997], ["Ga", 0.4985, 0.5034, 0.9982], ["Ga", 0.6635, 0.8322, 0.9995], ["Ga", 0.4964, 0.9972, 0.001], ["Ga", 0.6658, 0.3408, 0.9989], ["Ga", 0.8355, 0.6699, 0.9996], ["Ga", 0.8362, 0.1713, 0.9997], ["N", 0.1652, 0.6683, 0.0136], ["N", 0.3316, 0.9994, 0.0143], ["N", 0.1703, 0.1677, 0.0129], ["N", 0.3318, 0.4983, 0.0141], ["N", 0.5015, 0.8363, 0.0148], ["N", 0.4978, 0.3368, 0.0128], ["N", 0.6678, 0.6668, 0.0127], ["N", 0.83, 0.0005, 0.0126], ["N", 0.6655, 0.1706, 0.0114], ["N", 0.8362, 0.5028, 0.0124], ["N", 0.9982, 0.8338, 0.0153], ["N", 0.0001, 0.3316, 0.0156], ["Ga", 0.1662, 0.6668, 0.0544], ["Ga", 0.3329, 0.0, 0.0546], ["Ga", 0.168, 0.1674, 0.054], ["Ga", 0.3333, 0.499, 0.0544], ["Ga", 0.5008, 0.8342, 0.0548], ["Ga", 0.4995, 0.3343, 0.0537], ["Ga", 0.6668, 0.6664, 0.0537], ["Ga", 0.8322, 0.9999, 0.0539], ["Ga", 0.6669, 0.1678, 0.0534], ["Ga", 0.8339, 0.5007, 0.0537], ["Ga", 0.9994, 0.8328, 0.055], ["Ga", 0.0003, 0.333, 0.0551], ["N", 0.0, 0.5, 0.0677], ["N", 0.1667, 0.8333, 0.0677], ["N", 0.0, 0.0, 0.0677], ["N", 0.1667, 0.3333, 0.0677], ["N", 0.3333, 0.6667, 0.0677], ["N", 0.3333, 0.1667, 0.0677], ["N", 0.5, 0.5, 0.0677], ["N", 0.6667, 0.8333, 0.0677], ["N", 0.5, 0.0, 0.0677], ["N", 0.6667, 0.3333, 0.0677], ["N", 0.8333, 0.6667, 0.0677], ["N", 0.8333, 0.1667, 0.0677], ["Ga", 0.0, 0.5, 0.1087], ["Ga", 0.1667, 0.8333, 0.1087], ["Ga", 0.0, 0.0, 0.1087], ["Ga", 0.1667, 0.3333, 0.1087], ["Ga", 0.3333, 0.6667, 0.1087], ["Ga", 0.3333, 0.1667, 0.1087], ["Ga", 0.5, 0.5, 0.1087], ["Ga", 0.6667, 0.8333, 0.1087], ["Ga", 0.5, 0.0, 0.1087], ["Ga", 0.6667, 0.3333, 0.1087], ["Ga", 0.8333, 0.6667, 0.1087], ["Ga", 0.8333, 0.1667, 0.1087], ["N", 0.1667, 0.6667, 0.122], ["N", 0.3333, 1.0, 0.122], ["N", 0.1667, 0.1667, 0.122], ["N", 0.3333, 0.5, 0.122], ["N", 0.5, 0.8333, 0.122], ["N", 0.5, 0.3333, 0.122], ["N", 0.6667, 0.6667, 0.122], ["N", 0.8333, 1.0, 0.122], ["N", 0.6667, 0.1667, 0.122], ["N", 0.8333, 0.5, 0.122], ["N", 0.0, 0.8333, 0.122], ["N", 1.0, 0.3333, 0.122], ["Ga", 0.1667, 0.6667, 0.163], ["Ga", 0.3333, 1.0, 0.163], ["Ga", 0.1667, 0.1667, 0.163], ["Ga", 0.3333, 0.5, 0.163], ["Ga", 0.5, 0.8333, 0.163], ["Ga", 0.5, 0.3333, 0.163], ["Ga", 0.6667, 0.6667, 0.163], ["Ga", 0.8333, 1.0, 0.163], ["Ga", 0.6667, 0.1667, 0.163], ["Ga", 0.8333, 0.5, 0.163], ["Ga", 0.0, 0.8333, 0.163], ["Ga", 1.0, 0.3333, 0.163], ["N", 0.0, 0.5, 0.1764], ["N", 0.1667, 0.8333, 0.1764], ["N", 0.0, 0.0, 0.1764], ["N", 0.1667, 0.3333, 0.1764], ["N", 0.3333, 0.6667, 0.1764], ["N", 0.3333, 0.1667, 0.1764], ["N", 0.5, 0.5, 0.1764], ["N", 0.6667, 0.8333, 0.1764], ["N", 0.5, 0.0, 0.1764], ["N", 0.6667, 0.3333, 0.1764], ["N", 0.8333, 0.6667, 0.1764], ["N", 0.8333, 0.1667, 0.1764], ["Ga", 0.0, 0.5, 0.2173], ["Ga", 0.1667, 0.8333, 0.2173], ["Ga", 0.0, 0.0, 0.2173], ["Ga", 0.1667, 0.3333, 0.2173], ["Ga", 0.3333, 0.6667, 0.2173], ["Ga", 0.3333, 0.1667, 0.2173], ["Ga", 0.5, 0.5, 0.2173], ["Ga", 0.6667, 0.8333, 0.2173], ["Ga", 0.5, 0.0, 0.2173], ["Ga", 0.6667, 0.3333, 0.2173], ["Ga", 0.8333, 0.6667, 0.2173], ["Ga", 0.8333, 0.1667, 0.2173], ["N", 0.1667, 0.6667, 0.2307], ["N", 0.3333, 1.0, 0.2307], ["N", 0.1667, 0.1667, 0.2307], ["N", 0.3333, 0.5, 0.2307], ["N", 0.5, 0.8333, 0.2307], ["N", 0.5, 0.3333, 0.2307], ["N", 0.6667, 0.6667, 0.2307], ["N", 0.8333, 1.0, 0.2307], ["N", 0.6667, 0.1667, 0.2307], ["N", 0.8333, 0.5, 0.2307], ["N", 0.0, 0.8333, 0.2307], ["N", 1.0, 0.3333, 0.2307], ["H", 0.3333, 1.0, 0.252], ["H", 0.1667, 0.1667, 0.252], ["H", 0.3333, 0.5, 0.252], ["H", 0.5, 0.8333, 0.252], ["H", 0.6667, 0.6667, 0.252], ["H", 0.6667, 0.1667, 0.252], ["H", 0.8333, 0.5, 0.252], ["H", 0.0, 0.8333, 0.252], ["H", 1.0, 0.3333, 0.252], ["P", 0.4838, 0.6769, 0.9515], ["Hf", 0.8068, 0.7091, 0.8376], ["O", 0.7397, 0.4685, 0.7013], ["O", 0.4394, 0.6908, 0.7175], ["O", 0.5725, 0.6798, 0.833], ["N", 0.9813, 0.9787, 0.7405], ["N", 0.6892, 0.5953, 0.7433], ["O", 0.1053, 0.5211, 0.8607], ["O", 0.4579, 0.9786, 0.9629], ["N", 0.1592, 0.9087, 0.877], ["P", 0.1611, 0.8734, 0.8404], ["P", 0.4346, 0.0798, 0.9451], ["O", 0.2669, 0.0164, 0.8279], ["O", 0.0287, 0.4687, 0.9642], ["O", 0.8669, 0.3315, 0.6677], ["O", 0.0169, 0.6832, 0.6662], ["O", 0.9268, 0.4016, 0.7941], ["O", 0.6221, 0.8063, 0.9616], ["O", 0.1869, 0.1929, 0.7158], ["P", 0.3011, 0.0489, 0.8911], ["O", 0.9805, 0.1726, 0.6671], ["Hf", 0.1581, 0.8531, 0.6897], ["O", 0.0129, 0.3383, 0.9196], ["O", 0.3101, 0.5992, 0.8276], ["O", 0.5776, 0.1978, 0.6675], ["O", 0.535, 0.0188, 0.8252], ["P", 0.008, 0.6732, 0.6349], ["O", 0.4012, 0.0695, 0.7679], ["O", 0.7943, 0.4011, 0.8753], ["P", 0.507, 0.0339, 0.7537], ["P", 0.6726, 0.3632, 0.9328], ["O", 0.0831, 0.9972, 0.6793], ["O", 0.8727, 0.6677, 0.6243], ["N", 0.0091, 0.8155, 0.8297], ["O", 0.8717, 0.2048, 0.962], ["O", 0.002, 0.9789, 0.9641], ["Hf", 0.3643, 0.6828, 0.7597], ["N", 0.1813, 0.6247, 0.9152], ["O", 0.3699, 0.6886, 0.6235], ["P", 0.0058, 0.8509, 0.9531], ["N", 0.2879, 0.7798, 0.6905], ["O", 0.7601, 0.4686, 0.7764], ["O", 0.5082, 0.9508, 0.6261], ["O", 0.1134, 0.2962, 0.6233], ["P", 0.9805, 0.8398, 0.7369], ["O", 0.8457, 0.5399, 0.8245], ["N", 0.4657, 0.6867, 0.9185], ["P", 0.3265, 0.6657, 0.9058], ["N", 0.2258, 0.7729, 0.8384], ["O", 0.5767, 0.1331, 0.7294], ["N", 0.5509, 0.412, 0.6546], ["P", 0.506, 0.8136, 0.6358], ["N", 0.8958, 0.7455, 0.7089], ["O", 0.0131, 0.5448, 0.6237], ["O", 0.6205, 0.0555, 0.7753], ["O", 0.6807, 0.2814, 0.8128], ["P", 0.8395, 0.1858, 0.6619], ["P", 0.8044, 0.4185, 0.8054], ["Hf", 0.0084, 0.3836, 0.7571], ["O", 0.1345, 0.3152, 0.9625], ["O", 0.5829, 0.1889, 0.934], ["Hf", 0.7215, 0.2642, 0.7029], ["O", 0.429, 0.8853, 0.7442], ["O", 0.3694, 0.1513, 0.9615], ["O", 0.4201, 0.0673, 0.8724], ["P", 0.0113, 0.3312, 0.9512], ["O", 0.6817, 0.3179, 0.6223], ["N", 0.6089, 0.4082, 0.909], ["P", 0.08, 0.7056, 0.7547], ["O", 0.8888, 0.8305, 0.8765], ["O", 0.9684, 0.6657, 0.8949], ["O", 0.0559, 0.225, 0.7557], ["O", 0.4879, 0.5444, 0.9608], ["O", 0.4101, 0.2008, 0.6277], ["N", 0.845, 0.1455, 0.6283], ["P", 0.412, 0.7563, 0.6923], ["P", 0.2365, 0.6493, 0.8497], ["O", 0.5524, 0.3277, 0.8572], ["P", 0.7735, 0.6148, 0.7716], ["Hf", 0.476, 0.16, 0.8331], ["P", 0.2168, 0.1312, 0.6877], ["O", 0.73, 0.0899, 0.6823], ["O", 0.0199, 0.8799, 0.9212], ["P", 0.9989, 0.1585, 0.6348], ["O", 0.4187, 0.2516, 0.7997], ["N", 0.13, 0.8401, 0.733], ["P", 0.7722, 0.5982, 0.7169], ["O", 0.2179, 0.1338, 0.7657], ["O", 0.1351, 0.8455, 0.9632], ["O", 0.87, 0.2977, 0.7275], ["N", 0.5183, 0.7916, 0.6682], ["O", 0.3568, 0.6758, 0.9654], ["N", 0.9449, 0.7316, 0.7649], ["O", 0.3407, 0.9915, 0.9202], ["P", 0.4649, 0.6675, 0.8127], ["O", 0.7477, 0.9946, 0.8118], ["O", 0.636, 0.815, 0.623], ["P", 0.3871, 0.2105, 0.7695], ["P", 0.107, 0.1315, 0.7449], ["O", 0.0094, 0.0334, 0.6248], ["P", 0.0008, 0.8148, 0.8908], ["P", 0.3913, 0.333, 0.6453], ["O", 0.314, 0.0721, 0.6937], ["P", 0.6676, 0.4254, 0.8778], ["O", 0.2043, 0.506, 0.7498], ["O", 0.4203, 0.5703, 0.7867], ["O", 0.3751, 0.4114, 0.6201], ["O", 0.459, 0.3059, 0.7464], ["O", 0.2773, 0.1629, 0.8986], ["O", 0.8727, 0.7142, 0.961], ["Hf", 0.9827, 0.4869, 0.8978], ["O", 0.7312, 0.6711, 0.7954], ["O", 0.195, 0.7217, 0.7737], ["N", 0.2674, 0.2574, 0.6659], ["O", 0.3584, 0.6984, 0.8736], ["P", 0.5732, 0.2872, 0.6449], ["O", 0.1382, 0.8106, 0.624], ["O", 0.7091, 0.5722, 0.8675], ["N", 0.4915, 0.8078, 0.7962], ["P", 0.6074, 0.9676, 0.8051], ["O", 0.0024, 0.5624, 0.7409], ["O", 0.8248, 0.4056, 0.9295], ["O", 0.6502, 0.3979, 0.9631]]}, "definitions": "The barrier for holes is the channel's valence edge less the insulator's, and that for electrons is the insulator's conduction edge less the channel's. By our own rule, the glass's valence edge passes over one filled level for every 20 anions, which in oxides usually puts it 0.2 to 0.7 eV under the highest, and with nitrogen can put it further. Its conduction edge passes over up to as many empty levels that are spread over fewer than ten atoms.", "notes_on_the_results": {"why_null": "Most of this design's stacks have no gap, so charge can cross their interfaces and pin the line-up. The mean barriers are left null, as are those of each stack with no gap."}, "run_times": ["r²SCAN and HSE06 on the channel's crystal (4 atoms): 11 s on 16 vCPUs (Intel Xeon).", "melt, quench and vibrations of the glass with PET-MAD, 6 runs (111 atoms): 1,717 to 2,786 s each on 4 vCPUs (AMD EPYC).", "r²SCAN relaxation of the glass in the DFT code, 4 runs (111 atoms): 376 to 580 s each on 16 vCPUs (AMD EPYC).", "levels of the glass in the DFT code, once with HSE06 and twice with dielectric-dependent PBE0, 4 runs (111 atoms): 298 to 375 s each on 16 vCPUs (AMD EPYC, Intel Xeon).", "r²SCAN relaxation of the glass in the DFT code, with no result, 2 runs: 558 to 807 s each on 16 vCPUs (AMD EPYC).", "melt and quench of the insulator on the channel with PET-MAD, 10 runs (291 atoms): 1,017 to 2,329 s each on 16 vCPUs (AMD EPYC).", "r²SCAN relaxation of the stack in the DFT code, 10 runs (381 atoms): 634 to 2,368 s each on 16 vCPUs (Intel Xeon)."]}